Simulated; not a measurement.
{"formula": "Mg3V2O8", "space_group": "R-3m", "property": "infrared spectrum", "method": {"name": "r²SCAN, from the harmonic vibrations at Γ and the Born charges", "program": "dft", "known_error": "In our tests of r²SCAN on 200 measured infrared and Raman lines of 41 crystals, half of the frequencies were within 1.6% and nine in ten within 7%, soft ones worst, but no intensity was compared with a measurement."}, "notes": ["By symmetry, the optical modes are 4A1g + 5Eg, seen in Raman spectra alone; 5A2u + 7Eu, seen in infrared spectra alone; and 2A1u + A2g, seen in neither.", "Only a few kinds of bond are examined in naming a mode's motion, so it may also stretch others.", "The lines are at their harmonic, transverse frequencies. Stability away from Γ wasn't calculated. Intensities are areas, averaged over directions and for a mole of the formula as it's written. A relative one has the largest as 100, and is null where symmetry forbids the line. Brackets give the direction of the field that is absorbed. Only the main shares of the kinetic energy are given.", "The remaining notes are on the crystal's structure and ground state.", "In our tests on thirteen oxides of pentavalent V, the gap in r²SCAN was from 13% narrower than the measured one to 30% wider, and more often wider."], "caution": "The crystal's structure or ground state is in some doubt; see the notes after the results.", "structure": {"cell": {"a": 5.992, "c": 13.728}, "sites": [["Mg", "9d", 0.5, 0, 0.5], ["V", "6c", 0, 0, 0.3759], ["O", "6c", 0, 0, 0.2445], ["O", "18h", 0.154, 0.846, 0.5824]], "relaxed_in": "r²SCAN", "starting_structure": "a calculated one from the Materials Project"}, "values": {"infrared_active_lines": 12, "strongest_line_cm-1": 840, "its_intensity_km_per_mol": 3075, "total_intensity_km_per_mol": 9286, "highest_polar_longitudinal_frequency_cm-1": 950, "lines": [{"frequency_cm-1": 178, "symmetry": "Eg", "relative_intensity": null, "raman_active": true, "kinetic_energy": "V 57%, O 43%", "motion": "shifts VO₄ groups"}, {"frequency_cm-1": 188, "symmetry": "A1u", "relative_intensity": null, "raman_active": false, "kinetic_energy": "Mg 78%, O 22%"}, {"frequency_cm-1": 189, "symmetry": "Eu (⊥ c)", "relative_intensity": 0, "raman_active": false, "kinetic_energy": "Mg 84%"}, {"frequency_cm-1": 237, "symmetry": "A1g", "relative_intensity": null, "raman_active": true, "kinetic_energy": "V 58%, O 42%", "motion": "shifts VO₄ groups"}, {"frequency_cm-1": 250, "symmetry": "A2g", "relative_intensity": null, "raman_active": false, "kinetic_energy": "O 100%", "motion": "turns VO₄ groups"}, {"frequency_cm-1": 259, "symmetry": "Eg", "relative_intensity": null, "raman_active": true, "kinetic_energy": "O 99%", "motion": "turns VO₄ groups"}, {"frequency_cm-1": 262, "symmetry": "Eu (⊥ c)", "relative_intensity": 16, "raman_active": false, "kinetic_energy": "O 43%, Mg 42%, V 15%"}, {"frequency_cm-1": 307, "symmetry": "A2u (∥ c)", "relative_intensity": 8, "raman_active": false, "kinetic_energy": "O 77%, V 19%", "motion": "bends VO₄ groups"}, {"frequency_cm-1": 332, "symmetry": "Eu (⊥ c)", "relative_intensity": 41, "raman_active": false, "kinetic_energy": "Mg 85%", "motion": "stretches Mg–O"}, {"frequency_cm-1": 338, "symmetry": "A2u (∥ c)", "relative_intensity": 31, "raman_active": false, "kinetic_energy": "Mg 76%", "motion": "stretches Mg–O"}, {"frequency_cm-1": 339, "symmetry": "Eu (⊥ c)", "relative_intensity": 2, "raman_active": false, "kinetic_energy": "O 70%, Mg 21%", "motion": "stretches Mg–O"}, {"frequency_cm-1": 355, "symmetry": "A1u", "relative_intensity": null, "raman_active": false, "kinetic_energy": "O 78%, Mg 22%", "motion": "turns VO₄ groups"}, {"frequency_cm-1": 361, "symmetry": "Eg", "relative_intensity": null, "raman_active": true, "kinetic_energy": "O 99%", "motion": "bends VO₄ groups"}, {"frequency_cm-1": 424, "symmetry": "Eu (⊥ c)", "relative_intensity": 20, "raman_active": false, "kinetic_energy": "O 76%, Mg 24%", "motion": "bends VO₄ groups"}, {"frequency_cm-1": 444, "symmetry": "A1g", "relative_intensity": null, "raman_active": true, "kinetic_energy": "O 93%", "motion": "bends VO₄ groups"}, {"frequency_cm-1": 499, "symmetry": "A2u (∥ c)", "relative_intensity": 7, "raman_active": false, "kinetic_energy": "Mg 95%", "motion": "stretches Mg–O"}, {"frequency_cm-1": 500, "symmetry": "Eu (⊥ c)", "relative_intensity": 10, "raman_active": false, "kinetic_energy": "O 80%, Mg 20%", "motion": "bends VO₄ groups"}, {"frequency_cm-1": 502, "symmetry": "Eg", "relative_intensity": null, "raman_active": true, "kinetic_energy": "O 95%", "motion": "bends VO₄ groups"}, {"frequency_cm-1": 693, "symmetry": "A1g", "relative_intensity": null, "raman_active": true, "kinetic_energy": "O 68%, V 32%", "motion": "stretches V–O antisymmetrically"}, {"frequency_cm-1": 693, "symmetry": "A2u (∥ c)", "relative_intensity": 57, "raman_active": false, "kinetic_energy": "O 69%, V 30%", "motion": "stretches V–O antisymmetrically"}, {"frequency_cm-1": 811, "symmetry": "Eg", "relative_intensity": null, "raman_active": true, "kinetic_energy": "O 64%, V 36%", "motion": "stretches V–O antisymmetrically"}, {"frequency_cm-1": 840, "symmetry": "Eu (⊥ c)", "relative_intensity": 100, "raman_active": false, "kinetic_energy": "O 64%, V 35%", "motion": "stretches V–O antisymmetrically"}, {"frequency_cm-1": 867, "symmetry": "A2u (∥ c)", "relative_intensity": 8, "raman_active": false, "kinetic_energy": "O 94%", "motion": "stretches V–O"}, {"frequency_cm-1": 875, "symmetry": "A1g", "relative_intensity": null, "raman_active": true, "kinetic_energy": "O 96%", "motion": "stretches V–O symmetrically"}]}, "ground_state": {"method": "r²SCAN", "program": "dft", "energy_above_hull_meV_per_atom": 19, "magnetic_order": "none"}, "notes_on_the_results": {"notes": ["The Born charges, as means over directions and each element's atoms, are 2.45 for Mg, 3.26 for V and −1.74 for O. A line's dipole needn't follow from the mean Born charges, since their principal values run from 1.35 to 3.21 for Mg and from −3.31 to −0.98 for O.", "The remaining notes are on the crystal's structure and ground state.", "The crystal lies 19 meV per atom above another structure of this formula, one from the Materials Project in space group Cmce."]}, "run_times": {"this_property": ["r²SCAN DFPT Γ-point phonons, permittivity and Born charges with their ground state (13 atoms, 4×4×4 k-mesh, further k-points of its own for the field's response): 18 s on 16 vCPUs (AMD EPYC)."]}}